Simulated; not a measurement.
{"formula": "Bi2Se3", "space_group": "C2/m", "property": "point defect", "of": {"defect": "Pb on Bi's site", "site": ["Bi", "4i", 0.2331, 0, 0.6989]}, "method": {"name": "r²SCAN+rVV10 supercell at one k-point, searched from several starting structures in PBEsol, corrected for its size, and set against HSE06's band edges", "program": "VASP 6.6.1, with our DFT code for the band edges and the permittivity, and pydefect 0.10.1 for the correction", "known_error": "Twenty-four acceptors' levels were 0.26 eV from measured ones on average, and mostly too deep; formation energies were 0.5 eV off for Schottky and Frenkel pairs, nearly all in halides, and a like calculation of neutral oxygen vacancies was 0.8 eV off."}, "notes": ["Spin–orbit coupling is left out, and could move a level in the 6p shell of Pb by half an eV or more, though hardly one in its 6s shell.", "Only the nearest neighbours are listed, so longer bonds may be left out.", "The remaining notes are on the crystal's structure and ground state.", "The ground state's two gaps alone don't show whether spin–orbit coupling has inverted the bands.", "Without spin–orbit coupling, the gap in r²SCAN+rVV10 of a compound of Pb, Bi or Po can be far wider than the real one, as it is in PbTe and Bi₂Te₃.", "With spin–orbit coupling a gap in r²SCAN+rVV10 is usually too narrow, unless the bands are inverted, so it needn't be nearer the real one than the gap without."], "structure": {"cell": {"a": 14.923, "b": 4.044, "c": 9.557, "beta": 93.8}, "sites": [["Bi", "4i", 0.0217, 0, 0.2916], ["Bi", "4i", 0.2331, 0, 0.6989], ["Se", "4i", 0.1705, 0, 0.1391], ["Se", "4i", 0.3597, 0, 0.5049], ["Se", "4i", 0.4323, 0, 0.1439]], "relaxed_in": "r²SCAN+rVV10", "starting_structure": "a calculated one from the Materials Cloud three-dimensional crystals database, as copied in the data set Massive Atomic Diversity"}, "values": {"host_band_gap_eV": 0.84, "stable_charges": [1, -1], "transition_levels": [{"charges": "+1/-1", "above_valence_band_eV": 0.47, "below_conduction_band_eV": 0.37}], "formation_energy_with_fermi_level_at_valence_band_top_eV": {"+1": 0.85, "-1": 1.8}, "formation_energy_with_fermi_level_in_mid_gap_eV": 1.28, "growth_for_these_energies": {"favours_the_defect": "most", "chemical_potentials_from_elements_at_0_K_eV": {"Pb": -2.04, "Bi": -0.62}, "in_equilibrium_with": ["solid BiSe₂ from the Materials Project", "solid PbBi₆Se₁₀ (structure by analogy)"]}}, "ground_state": {"method": "r²SCAN+rVV10", "program": "our DFT code", "energy_above_hull_meV_per_atom": 62, "magnetic_order": "none"}, "notes_on_the_results": {"notes": ["Charges from +1 to −1 were calculated, in a supercell of 50 atoms whose images lie 9.6 Å apart. There, at one mean-value k-point, away from Γ, VASP relaxed eight defect structures with PBEsol, and then, with r²SCAN+rVV10, the best at each charge that the defect held. A relaxation stops, often at its first step in the second functional, once it is predicted to gain under 4 meV more in the first or 8 meV in the second, and that gain is counted. One that runs out of steps may have up to 50 meV left. The size correction (after Kumagai and Oba) uses a static permittivity of 14 to 81 by axis. Of two sites it is on the one that is lowest at a charge of −1, by 0.03 eV in PBEsol. Its other charges were started only there, and on another site its levels may differ.", "Aligned by the mean electrostatic potential, HSE06's valence-band top lies 0.17 eV below r²SCAN+rVV10's, and its conduction-band bottom 0.09 eV above r²SCAN+rVV10's, whose gap is 0.59 eV with the supercell's settings. These values leave out spin–orbit coupling, which narrows the ground state's gap by 0.23 eV. Unless it is said below, a deep level stays put while those edges move, so its depth changes by that edge's shift.", "The level (+1/−1) takes more than one electron at once (negative U), and there the charge 0 lies 0.37 eV higher by a hydrogen-like estimate.", "At a charge of −1, it has 5 Se at 2.86 to 3.16 Å, where Bi had 5 Se at 2.73 to 3.07 Å. At a charge of +1, it has 7 Se at 2.97 to 3.53 Å, where Bi had 7 Se at 2.73 to 3.60 Å.", "The remaining notes are on the crystal's structure and ground state.", "The crystal lies 62 meV per atom above another structure of this formula, a measured one (COD 9011965) in space group R-3m."]}, "run_times": {"this_property": ["Our DFT code, r²SCAN single point, 2 runs (10 atoms): 9 s (40 k-points) and 14 s (144 k-points) on 4 vCPUs (AMD EPYC).", "Our DFT code, r²SCAN single point with band energies (10 atoms, 96 k-points, bands at 140 k-points): 14 s on 16 vCPUs (AMD EPYC).", "Our DFT code, r²SCAN single point with band energies, 5 runs (10 atoms): from 15 s (81 k-points, bands at 4 k-points) to 21 s (96 k-points, bands at 39 k-points) on 4 vCPUs (AMD EPYC), summing to 87 s.", "Our DFT code, HSE06 single point with band energies (10 atoms, 60 k-points, bands at 6 k-points): 3.0 min on 16 vCPUs (AMD EPYC).", "Our DFT code, r²SCAN DFPT Γ-point phonons, permittivity and Born charges with their ground state (10 atoms, 144 k-points, further k-points of its own for the field's response): 2.1 min on 16 vCPUs (AMD EPYC).", "pydefect, finite-size charge corrections, 7 runs: 2 to 3 s each on 4 vCPUs, summing to 16 s.", "Its runs, timed or not, include those on the perfect crystal, and any on an element, but not those behind its hull of competing phases."]}}